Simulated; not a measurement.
{"formula": "Rb4P2Se9", "space_group": "C2/c", "property": "band gap under pressure", "method": {"name": "r²SCAN+rVV10, from cells of slightly less and more volume with the shape and atoms relaxed, at 0 K", "program": "dft", "known_error": "In our tests of r²SCAN on nine mostly stiff crystals without moments, the gap's dE/d ln V was on average 1.0 eV from the measured one and its dE/dP 7 meV per GPa, though a soft crystal's error per GPa can be many times that."}, "notes": ["The remaining notes are on the crystal's structure and ground state.", "The gap in r²SCAN+rVV10 is typically 20 to 30% too narrow, by our tests."], "caution": "Some of these results are doubtful; see the notes after them.", "values": {"gap_slope_with_pressure_meV_per_GPa": -16.8, "gap_slope_with_log_volume_eV": 0.27, "least_direct_gap_slope_with_log_volume_eV": 0.27, "hydrostatic_bulk_modulus_GPa": 16.2}, "structure": {"cell": {"a": 9.637, "b": 10.46, "c": 19.058, "beta": 93.27}, "sites": [["Rb", "8f", 0.0319, 0.2501, 0.4748], ["Rb", "8f", 0.1593, 0.0897, 0.8219], ["P", "8f", 0.2382, 0.0065, 0.617], ["Se", "4e", 0, 0.3992, 0.25], ["Se", "8f", 0.0237, 0.4796, 0.8535], ["Se", "8f", 0.1276, 0.1309, 0.1777], ["Se", "8f", 0.1806, 0.2009, 0.6423], ["Se", "8f", 0.2485, 0.4679, 0.9951]], "relaxed_in": "r²SCAN+rVV10", "starting_structure": "a calculated one from the Materials Project"}, "ground_state": {"method": "r²SCAN+rVV10", "program": "dft", "energy_above_hull_meV_per_atom": 0, "band_gap_eV": 1.76, "magnetic_order": "none"}, "notes_on_the_results": {"notes": ["With 2% less and more volume (steps of 0.02 in ln V), and the shape and atoms relaxed, the pressure changes by +0.34 and −0.30 GPa, which is a bulk modulus of 16.2 GPa. Each 1% of volume changes a by 0.28%, b by 0.40% and c by 0.32%, and the angles too.", "The r²SCAN+rVV10 gap changes by −6 meV when squeezed and by +5 meV when stretched, so dE/d ln V is 0.27 eV and dE/dP is −16.8 meV per GPa.", "The gap stays direct, so the least direct gap has nearly the same slope.", "A slope of under 1 eV in the volume is within the method's error, so even its sign is unsure."]}, "run_times": {"this_property": ["r²SCAN+rVV10 relaxation in a fixed cell, 9 runs (30 atoms, 48 k-points): from 39 s (1 step) to 3.0 min (8 steps) on 16 vCPUs (Intel Xeon), summing to 19 min.", "r²SCAN+rVV10 single point with band energies, 3 runs (30 atoms, 16 k-points, bands at 27 k-points): 29 to 40 s each on 16 vCPUs (Intel Xeon), summing to 1.7 min.", "Together these used 5.6 vCPU-hours."]}}